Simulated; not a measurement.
{"formula": "Li2GeO3", "space_group": "Cmc2_1", "property": "an insulator's onset of absorption, refractive index and limiting solar efficiency", "method": {"name": "an absorption spectrum, starting from the crystal as relaxed in r²SCAN", "program": "dft", "settings": {"gap": "own", "wavelength": 589, "thickness": 500}, "run_in": "r²SCAN", "by_quantity": ["optical gap: r²SCAN with independent particles and r²SCAN's gap, where absorption reaches 1 per μm; by direct transitions alone, 0.14 eV above the indirect gap", "birefringence: r²SCAN with independent particles and r²SCAN's gap, at 589 nm; in size", "birefringence: r²SCAN with independent particles and r²SCAN's gap, at long wavelengths; in size", "electronic permittivity: r²SCAN with independent particles and r²SCAN's gap; a mean over directions", "refractive index: r²SCAN with independent particles and r²SCAN's gap, at 589 nm; a mean over directions", "refractive index: r²SCAN with independent particles and r²SCAN's gap, at long wavelengths; a mean over directions"], "in_general": "Direct transitions are summed as independent particles, usually on r²SCAN's bands, and all are moved by one shift, to the chosen method's least direct gap. Excitons, local fields, phonons and spin–orbit coupling are left out. Abbe numbers are typically a quarter too high, and absorption near the edge is often only half the measured. The DFT code gives the shifted dielectric function and the gap's transitions, from few k-points, since it interpolates by k·p theory. Our own scripts work out the absorption, indices, Kane energy and a film's limiting efficiency under NREL's ASTM G173 spectrum."}, "structure": {"cell": {"a": 9.583, "b": 5.449, "c": 4.852}, "sites": [["Li", "8b", 0.1755, 0.158, 0], ["Ge", "4a", 0, 0.3209, 0.4912], ["O", "4a", 0, 0.3654, 0.862], ["O", "8b", 0.1532, 0.1814, 0.3973]], "relaxed_in": "r²SCAN", "starting_structure": "a measured one from the Crystallography Open Database"}, "values": {"photon_energy_at_which_absorption_reaches_1_per_μm_in_eV": "4.62 (by direct transitions alone, 0.14 eV above the indirect gap)", "height_of_the_onset_of_absorption_above_the_band_gap_in_eV": 0.14, "Kane_energy_of_the_transition_across_the_least_direct_gap_in_eV": 2.47, "spread_of_the_onset_of_absorption_between_polarisations_in_eV": 0.17, "absorption_coefficient_at_589_nm_in_per_μm": 0, "limiting_solar_efficiency_of_a_film_500_nm_thick_in_%": 0, "refractive_index_at_589_nm": 1.76, "refractive_index_at_589_nm_if_that_lies_below_the_direct_gap": 1.76, "long-wave_refractive_index_by_independent_particles": 1.73, "electronic_permittivity_by_independent_particles": 2.99, "birefringence_at_589_nm": 0.032, "birefringence_at_589_nm_if_that_lies_below_the_direct_gap": 0.032, "long-wave_birefringence_by_independent_particles": 0.031, "Abbe_number": 36.6}, "notes_on_the_results": {"notes": ["Optical spectrum by independent particles, in the DFT code with r²SCAN, without excitons, local fields, phonons or spin–orbit coupling. The least direct gap is the same as in r²SCAN, 4.58 eV. The band gap in r²SCAN is 4.48 eV, and without phonons nothing is absorbed between the two.", "The transition across r²SCAN's least direct gap, at Γ, is allowed: its Kane energy 2|p|²/m is 2.47 eV, as a mean over polarisations (0.00 along a, 0.00 along b and 7.4 along c). Another strong one lies only 0.07 eV higher, and isn't counted.", "Averaged over polarisations, absorption reaches 1 per μm (10⁴ cm⁻¹) at 4.62 eV, which is 0.14 eV above the band gap of 4.48 eV, and 10 per μm at 5.37 eV. At 589 nm (2.10 eV) there is none.", "Some polarisation reaches 1 per μm at 4.58 eV, and at 4.76 eV all of them do, a spread of 0.17 eV. By axis, it is first reached at 4.67 eV along a, 4.76 eV along b and 4.58 eV along c.", "Up to 12 eV, the mean ε₂ has peaks of 2.1 at 7.6 eV, 2.8 at 9.0 eV and 3.3 at 10.3 eV.", "With the ions held, the mean permittivity is 2.99 in the static limit, for a long-wave index of 1.73 and a birefringence of 0.031. At 589 nm the mean refractive index is 1.76 (1.77 along a, 1.74 along b and 1.75 along c), with a birefringence of 0.032. The mean index rises by 0.0207 from 656 to 486 nm, for an Abbe number of 36.6.", "So wide a gap takes little sunlight: a film 500 nm thick would have a limiting efficiency of 0.0%."]}, "run_times": {"this_calculation": ["r²SCAN single point with independent-particle optics, 2 runs (12 atoms, 120 k-points): 28 s (1 k-point for the optics, 21 empty bands) and 12 min (31 empty bands) on 4 vCPUs (Intel Xeon)."]}}